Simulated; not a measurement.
{"formula": "AuV2O6", "space_group": "C2/c", "property": "effective masses", "method": {"name": "r²SCAN+U without spin–orbit coupling or phonons, as the bare bands' conductivity masses, averaged over each edge's carriers at 300 K", "program": "The DFT code and BoltzTraP2 26.3.1", "known_error": "We have no test on magnets, whose masses depend strongly on the functional and the U."}, "notes": ["A carrier's mass is the harmonic mean over directions.", "The distance to the next band is the least at one k-point, among the states within 0.1 eV of the edge.", "Spin–orbit coupling on its heavy atoms can change the masses markedly.", "The moments are held in their order, which a real crystal may have lost at 300 K. Another order, even of nearly the same energy, can halve or double a heavy mass.", "These masses can depend strongly on the U, and with the same U two codes differed by a quarter in one of our tests. Real carriers in such a crystal may hop as small polarons, which are left out.", "The remaining notes are on the crystal's structure and ground state.", "r²SCAN+U can choose the wrong magnetic order, or give one to a crystal that really has none."], "caution": "Some of these results are doubtful; see the notes after them.", "values": {"electron_mass_mₑ": 1.5, "electron_masses_by_direction_mₑ": {"normal to the bc plane": 0.53, "along b": 10, "along c": 14}, "electron_density_of_states_mass_mₑ": 4.4, "effective_density_of_conduction_states_at_300_K_per_cm3": 2.3e+20, "distance_to_the_next_conduction_band_of_its_spin_eV": 0.0, "hole_mass_mₑ": 1.3, "hole_masses_by_direction_mₑ": {"at 4° from the normal to the bc plane": 0.54, "at 4° from c": 4.3, "along b": 6.6}, "hole_density_of_states_mass_mₑ": 2.1, "effective_density_of_valence_states_at_300_K_per_cm3": 7.5e+19, "distance_to_the_next_valence_band_of_its_spin_eV": 0.04}, "structure": {"cell": {"a": 12.216, "b": 8.086, "c": 5.919, "beta": 117.43}, "sites": [["Au", "4e", 0, 0.1793, 0.25], ["V", "8f", 0.2246, 0.3964, 0.2287], ["O", "8f", 0.1248, 0.1444, 0.6274], ["O", "8f", 0.1531, 0.2121, 0.1857], ["O", "8f", 0.178, 0.4865, 0.923]], "relaxed_in": "r²SCAN+U (U = 1 eV on V)", "starting_structure": "a calculated one from the Alexandria database"}, "ground_state": {"method": "r²SCAN+U", "program": "dft", "energy_above_hull_meV_per_atom": 93, "magnetic_order": "antiferromagnetic"}, "notes_on_the_results": {"notes": ["The gap of these bands, 0.37 eV, is well under HSE06's, 1.40, so their edges may be other states than the real ones, or have other shapes.", "The magnetic cell is twice as large as the crystal's primitive cell. That folds the bands, so the next band can be the same one, brought from another wavevector.", "The remaining notes are on the crystal's structure and ground state.", "Another structure of this formula, one built by analogy with a form of CuV₂O₆, in space group P-1, lies 41 meV per atom below the crystal.", "The ground state's band edges weren't searched for again with spin–orbit coupling, so its gap with that may be too wide.", "The crystal has moments on Au, which has no U, and in our tests on such compounds the gap in r²SCAN+U was typically a third of HSE06's."]}, "run_times": {"this_property": ["r²SCAN+U single point with band energies, 6 runs (36 atoms, 180 k-points, spin-polarised): from 53 s (bands at 38 k-points) to 2.4 min (bands at 320 k-points) on 16 vCPUs (AMD EPYC), summing to 12 min.", "BoltzTraP2, band interpolation and Boltzmann transport (36 atoms, 8 bands, 789 irreducible k-points): 18 s on 4 vCPUs (AMD EPYC).", "Together these used 3.1 vCPU-hours."]}}